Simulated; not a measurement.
{"pair": "P–Zn", "atomic_numbers": [15, 30], "series": ["Short-range repulsion between P and another atom", "Short-range repulsion between Zn and another atom"], "about": "The energy of two neutral atoms as they're pushed together, over that of the separate atoms in the same method. It sets how an ion scatters and slows in plasma etching, sputtering and implantation. Each value is that of the lowest electronic state found with the nuclei at rest. A real collision can be too fast to stay in that state, and can eject electrons, and in a solid the neighbours change the last few eV.", "method": "All-electron calculations in PySCF, spin-unrestricted, with scalar relativity (spin-free X2C), Gaussian nuclei, density fitting and no spin–orbit coupling. The basis is Dyall's uncontracted all-electron triple-zeta one, to which we added even-tempered diffuse functions, and d and f functions in its gaps. It has no counterpoise correction. Of the functionals, r²SCAN is the main one, and only ωB97M-V has a term for dispersion.", "search": "At each distance r²SCAN searched the spins and the numbers of filled σ, π, δ and φ orbitals, in the like double-zeta basis, with real orbitals and the symmetry C2v. It moved one electron at a time, tried the neighbouring distances' configurations and orbitals, and tried opposite spins on the two atoms. The other methods ranked up to twelve of its configurations within 2 eV of its lowest, in that basis. Its own lowest few and each of theirs were then run in the triple-zeta basis, where each method gives its lowest. They all start from r²SCAN's orbitals, so they can miss a state that it puts higher or lacks, as where Hartree–Fock would part the two spins further, or slide into another of the same symmetry. No solution's stability was tested, so one may be a saddle point, and too high. For each free atom, up to eight within 2 eV were run in every method. A d-block atom was also run from every high-spin filling of its s and d orbitals, and of their hybrids. Under about 100 eV, Hartree–Fock then made a like search of its own for the pair, and gives the lower of its two results. MP2 and CCSD(T) weren't run on that search's states.", "correlated_methods": "CCSD(T) is unrestricted MP2 in the triple-zeta basis, plus the difference between CCSD(T) and MP2 in the double-zeta one, without its highest empty orbitals. For the pair it's the lowest over the configurations that are lowest in r²SCAN, ωB97M-V or MP2. A run with an amplitude over 0.6 has broken down, and isn't counted, for the pair or for an atom. CCSD(T) also needs the same Hartree–Fock determinant in both bases. So under 100 eV it isn't given where a jump in the difference between their MP2 correlation energies suggests otherwise, as at about 0.2% of points. MP2 and CCSD(T) correlate the outer 33 of the 45 electrons, and are given only at distances where a gap still lies between those and the rest. In MP2 tests of four heavy pairs that freeze shallow shells, that raised the repulsion by up to 4% at 20 to 110 eV, and by up to 16% at a few eV.", "formulas": "ZBL, Kr–C and Molière aren't calculations of this pair. They're the general screened Coulomb formulas that simulators of sputtering and implantation use, with the last two on Firsov's screening length, as in SDTrimSP's manual (Mutzke et al., report IPP 2019-02).", "numerical_checks": "A sample of 89 pairs was searched again, about twice as widely. Atoms with open d shells are the hardest to search, and there is one such atom in 39 of those pairs, and two in 14. Of the sample's 1845 distances, the second search was over 0.05 eV lower at 5 (at worst by 0.08 eV, for Mg–La at 2.2 Å, or 4% of its energy of 2.11 eV), and the first at 4 (at worst by 0.12 eV, for Br–Zr at 2 Å, or 7.1% of its energy of -1.67 eV). At 24 test geometries of 12 pairs, a much finer grid, exact integrals on the same density, and dropping fewer nearly dependent functions each moved r²SCAN's repulsion by at most 0.004 eV, and at most 0.7%.", "lab_check": "This sort of pair hasn't been checked against measurements, which we have only for pairs of noble gases. Pairs of noble gases missed our check against 26 curves of 14 pairs, which were fitted to the scattering of fast beams between 1954 and 1974, and mostly come from one review (Leonas, Sov. Phys. Usp. 15, 266 (1973)). At the middles of those curves, from 0.4 to 78 eV, r²SCAN's closest approach is off by a mean 5.4% (the mark was 5%, the signed mean is +3.7% and the worst 13%), CCSD(T)'s by 5.4% and the ZBL formula's by 9.7%. In its changes between pairs, of a mean 0.61 Å, r²SCAN is off by 21% (the mark was a third), with the right sign in 219 of the 222 over 0.1 Å.", "free_atoms_in_r²SCAN": {"P": {"spin": 3, "highest_filled_level_eV": -6.68}, "Zn": {"spin": 0, "highest_filled_level_eV": -6.22}}, "energies_eV": [{"distance_Å": 0.2, "r²SCAN": 8563.6, "LDA": 8546.9, "PBE0": 8560.2, "ωB97M-V": 8564.0, "Hartree–Fock": 8569.0, "MP2": 8566.7, "CCSD(T)": 8565.9, "ZBL": 8429.2, "Kr–C": 8534.2, "Molière": 8257.6}, {"distance_Å": 0.25, "r²SCAN": 5358.4, "LDA": 5345.5, "PBE0": 5355.7, "ωB97M-V": 5359.0, "Hartree–Fock": 5361.5, "MP2": 5360.7, "CCSD(T)": 5359.6, "ZBL": 5241.1, "Kr–C": 5372.8, "Molière": 5289.1}, {"distance_Å": 0.3, "r²SCAN": 3496.6, "LDA": 3485.4, "PBE0": 3495.5, "ωB97M-V": 3498.2, "Hartree–Fock": 3503.1, "MP2": 3500.9, "CCSD(T)": 3499.8, "ZBL": 3446.1, "Kr–C": 3578.1, "Molière": 3615.2}, {"distance_Å": 0.35, "r²SCAN": 2350.5, "LDA": 2341.2, "PBE0": 2349.3, "ωB97M-V": 2351.6, "Hartree–Fock": 2355.3, "MP2": 2353.1, "CCSD(T)": 2352.7, "ZBL": 2361.6, "Kr–C": 2479.2, "Molière": 2587.0}, {"distance_Å": 0.4, "r²SCAN": 1634.4, "LDA": 1626.7, "PBE0": 1633.3, "ωB97M-V": 1635.4, "Hartree–Fock": 1637.3, "MP2": 1636.4, "CCSD(T)": 1635.8, "ZBL": 1671.6, "Kr–C": 1769.8, "Molière": 1913.6}, {"distance_Å": 0.45, "r²SCAN": 1177.9, "LDA": 1171.3, "PBE0": 1176.9, "ωB97M-V": 1178.6, "Hartree–Fock": 1179.9, "MP2": 1179.4, "CCSD(T)": 1178.9, "ZBL": 1214.4, "Kr–C": 1293.8, "Molière": 1450.4}, {"distance_Å": 0.5, "r²SCAN": 876.0, "LDA": 870.4, "PBE0": 875.3, "ωB97M-V": 876.8, "Hartree–Fock": 878.2, "MP2": 877.6, "CCSD(T)": 877.0, "ZBL": 901.5, "Kr–C": 964.5, "Molière": 1119.5}, {"distance_Å": 0.6, "r²SCAN": 504.1, "LDA": 499.8, "PBE0": 504.2, "ωB97M-V": 505.0, "Hartree–Fock": 507.9, "MP2": 505.4, "CCSD(T)": 505.6, "ZBL": 522.7, "Kr–C": 561.9, "Molière": 693.4}, {"distance_Å": 0.7, "r²SCAN": 283.4, "LDA": 280.4, "PBE0": 283.7, "ωB97M-V": 284.1, "Hartree–Fock": 285.9, "MP2": 284.0, "CCSD(T)": 284.2, "ZBL": 319.2, "Kr–C": 344.1, "Molière": 444.9}, {"distance_Å": 0.8, "r²SCAN": 163.6, "LDA": 161.5, "PBE0": 164.1, "ωB97M-V": 164.3, "Hartree–Fock": 165.6, "MP2": 164.2, "CCSD(T)": 164.2, "ZBL": 202.5, "Kr–C": 218.9, "Molière": 292.3}, {"distance_Å": 0.9, "r²SCAN": 99.14, "LDA": 97.48, "PBE0": 99.6, "ωB97M-V": 99.76, "Hartree–Fock": 101.0, "MP2": 99.59, "CCSD(T)": 99.71, "ZBL": 132.4, "Kr–C": 143.5, "Molière": 195.4}, {"distance_Å": 1.0, "r²SCAN": 62.86, "LDA": 61.45, "PBE0": 63.31, "ωB97M-V": 63.38, "Hartree–Fock": 64.8, "MP2": 63.26, "CCSD(T)": 63.44, "ZBL": 88.64, "Kr–C": 96.24, "Molière": 132.3}, {"distance_Å": 1.1, "r²SCAN": 40.9, "LDA": 39.53, "PBE0": 41.41, "ωB97M-V": 41.48, "Hartree–Fock": 43.31, "MP2": 41.26, "CCSD(T)": 41.58, "ZBL": 60.54, "Kr–C": 65.76, "Molière": 90.49}, {"distance_Å": 1.2, "r²SCAN": 26.83, "LDA": 25.57, "PBE0": 27.32, "ωB97M-V": 27.36, "Hartree–Fock": 29.68, "MP2": 27.18, "CCSD(T)": 27.55, "ZBL": 42.08, "Kr–C": 45.58, "Molière": 62.43}, {"distance_Å": 1.3, "r²SCAN": 17.47, "LDA": 16.32, "PBE0": 17.94, "ωB97M-V": 17.96, "Hartree–Fock": 20.41, "MP2": 17.83, "CCSD(T)": 18.22, "ZBL": 29.71, "Kr–C": 31.96, "Molière": 43.37}, {"distance_Å": 1.4, "r²SCAN": 11.14, "LDA": 10.08, "PBE0": 11.58, "ωB97M-V": 11.59, "Hartree–Fock": 14.05, "MP2": 11.49, "CCSD(T)": 11.89, "ZBL": 21.27, "Kr–C": 22.61, "Molière": 30.31}, {"distance_Å": 1.5, "r²SCAN": 6.861, "LDA": 5.894, "PBE0": 7.253, "ωB97M-V": 7.273, "Hartree–Fock": 9.65, "MP2": 7.218, "CCSD(T)": 7.589, "ZBL": 15.43, "Kr–C": 16.12, "Molière": 21.29}, {"distance_Å": 1.6, "r²SCAN": 4.003, "LDA": 3.128, "PBE0": 4.351, "ωB97M-V": 4.382, "Hartree–Fock": 6.615, "MP2": 4.405, "CCSD(T)": 4.704, "ZBL": 11.33, "Kr–C": 11.56, "Molière": 15.02}, {"distance_Å": 1.8, "r²SCAN": 0.984, "LDA": 0.258, "PBE0": 1.239, "ωB97M-V": 1.295, "Hartree–Fock": 2.996, "MP2": 1.603, "CCSD(T)": 1.634, "ZBL": 6.308, "Kr–C": 6.039, "Molière": 7.563}, {"distance_Å": 2.0, "r²SCAN": -0.048, "LDA": -0.677, "PBE0": 0.122, "ωB97M-V": 0.195, "Hartree–Fock": 1.085, "MP2": 0.36, "CCSD(T)": 0.429, "ZBL": 3.65, "Kr–C": 3.201, "Molière": 3.855}, {"distance_Å": 2.2, "r²SCAN": -0.465, "LDA": -0.743, "PBE0": -0.307, "ωB97M-V": -0.181, "Hartree–Fock": 0.317, "MP2": 0.051, "CCSD(T)": 0.079, "ZBL": 2.18, "Kr–C": 1.716, "Molière": 1.985}], "closest_approach": {"about": "The turning point of a head-on collision with that energy in the centre-of-mass frame, by interpolating each method's energies.", "values": [{"energy_eV": 1, "distance_Å": {"r²SCAN": 1.798, "LDA": 1.724, "PBE0": 1.829, "ωB97M-V": 1.837, "Hartree–Fock": 2.015, "MP2": 1.87, "CCSD(T)": 1.878, "ZBL": 2.523, "Kr–C": 2.376, "Molière": 2.409}, "formulas'_errors_in_%_of_r²SCAN's_distance": {"ZBL": 40.3, "Kr–C": 32.1, "Molière": 34.0}, "of_the_methods_but_Hartree–Fock": {"spread_in_%_of_r²SCAN's_distance": 8.6, "against_ZBL": "all stop the atoms closer together"}}, {"energy_eV": 3, "distance_Å": {"r²SCAN": 1.647, "LDA": 1.606, "PBE0": 1.665, "ωB97M-V": 1.667, "Hartree–Fock": 1.8, "MP2": 1.68, "CCSD(T)": 1.689, "ZBL": 2.075, "Kr–C": 2.021, "Molière": 2.075}, "formulas'_errors_in_%_of_r²SCAN's_distance": {"ZBL": 25.9, "Kr–C": 22.7, "Molière": 26.0}, "of_the_methods_but_Hartree–Fock": {"spread_in_%_of_r²SCAN's_distance": 5.0, "against_ZBL": "all stop the atoms closer together"}}, {"energy_eV": 10, "distance_Å": {"r²SCAN": 1.423, "LDA": 1.402, "PBE0": 1.432, "ωB97M-V": 1.432, "Hartree–Fock": 1.491, "MP2": 1.431, "CCSD(T)": 1.439, "ZBL": 1.641, "Kr–C": 1.644, "Molière": 1.718}, "formulas'_errors_in_%_of_r²SCAN's_distance": {"ZBL": 15.3, "Kr–C": 15.5, "Molière": 20.7}, "of_the_methods_but_Hartree–Fock": {"spread_in_%_of_r²SCAN's_distance": 2.6, "against_ZBL": "all stop the atoms closer together"}}, {"energy_eV": 30, "distance_Å": {"r²SCAN": 1.174, "LDA": 1.163, "PBE0": 1.177, "ωB97M-V": 1.178, "Hartree–Fock": 1.197, "MP2": 1.176, "CCSD(T)": 1.179, "ZBL": 1.297, "Kr–C": 1.318, "Molière": 1.403}, "formulas'_errors_in_%_of_r²SCAN's_distance": {"ZBL": 10.5, "Kr–C": 12.3, "Molière": 19.5}, "of_the_methods_but_Hartree–Fock": {"spread_in_%_of_r²SCAN's_distance": 1.3, "against_ZBL": "all stop the atoms closer together"}}, {"energy_eV": 100, "distance_Å": {"r²SCAN": 0.898, "LDA": 0.895, "PBE0": 0.899, "ωB97M-V": 0.899, "Hartree–Fock": 0.902, "MP2": 0.899, "CCSD(T)": 0.899, "ZBL": 0.969, "Kr–C": 0.99, "Molière": 1.073}, "formulas'_errors_in_%_of_r²SCAN's_distance": {"ZBL": 7.9, "Kr–C": 10.2, "Molière": 19.5}, "of_the_methods_but_Hartree–Fock": {"spread_in_%_of_r²SCAN's_distance": 0.5, "against_ZBL": "all stop the atoms closer together"}}, {"energy_eV": 300, "distance_Å": {"r²SCAN": 0.69, "LDA": 0.688, "PBE0": 0.69, "ωB97M-V": 0.69, "Hartree–Fock": 0.691, "MP2": 0.69, "CCSD(T)": 0.69, "ZBL": 0.713, "Kr–C": 0.73, "Molière": 0.794}, "formulas'_errors_in_%_of_r²SCAN's_distance": {"ZBL": 3.4, "Kr–C": 5.7, "Molière": 15.0}, "of_the_methods_but_Hartree–Fock": {"spread_in_%_of_r²SCAN's_distance": 0.3, "against_ZBL": "all stop the atoms closer together"}}, {"energy_eV": 1000, "distance_Å": {"r²SCAN": 0.4773, "LDA": 0.4762, "PBE0": 0.4771, "ωB97M-V": 0.4774, "Hartree–Fock": 0.4776, "MP2": 0.4775, "CCSD(T)": 0.4774, "ZBL": 0.4822, "Kr–C": 0.4937, "Molière": 0.523}, "formulas'_errors_in_%_of_r²SCAN's_distance": {"ZBL": 1.0, "Kr–C": 3.4, "Molière": 9.5}, "of_the_methods_but_Hartree–Fock": {"spread_in_%_of_r²SCAN's_distance": 0.3, "against_ZBL": "all stop the atoms closer together"}}, {"energy_eV": 3000, "distance_Å": {"r²SCAN": 0.3188, "LDA": 0.3184, "PBE0": 0.3188, "ωB97M-V": 0.3189, "Hartree–Fock": 0.3191, "MP2": 0.319, "CCSD(T)": 0.319, "ZBL": 0.3178, "Kr–C": 0.3234, "Molière": 0.3272}, "formulas'_errors_in_%_of_r²SCAN's_distance": {"ZBL": -0.3, "Kr–C": 1.4, "Molière": 2.6}, "of_the_methods_but_Hartree–Fock": {"spread_in_%_of_r²SCAN's_distance": 0.2, "against_ZBL": "all stop the atoms farther apart"}}]}, "momentum_transfer_cross_section": {"about": "The classical scattering integral of 1 − cos θ over the impact area, at that energy in the centre-of-mass frame, by our own quadrature. A calculated curve counts only where it's positive, so the pair's attraction is left out. The nuclear stopping is the energy that the moving atom loses to one at rest, integrated over the impact area, and so is that area times half its loss in a head-on collision. It's for the elements' mean masses, and leaves out electronic stopping.", "values": [{"energy_eV": 100, "area_Å²": {"r²SCAN": 3.02, "LDA": 2.99, "PBE0": 3.03, "ωB97M-V": 3.03, "Hartree–Fock": 3.05, "MP2": 3.02, "CCSD(T)": 3.03, "ZBL": 3.54, "Kr–C": 3.7, "Molière": 4.3}, "formulas'_errors_in_%_of_r²SCAN's_area": {"ZBL": 17.4, "Kr–C": 22.5, "Molière": 42.4}, "nuclear_stopping": {"P on Zn": {"energy_in_the_laboratory_eV": 147, "eV_Å²": {"r²SCAN": 194.0, "ZBL": 228.0}}, "Zn on P": {"energy_in_the_laboratory_eV": 311, "eV_Å²": {"r²SCAN": 410.0, "ZBL": 481.0}}}}, {"energy_eV": 300, "area_Å²": {"r²SCAN": 1.79, "LDA": 1.78, "PBE0": 1.79, "ωB97M-V": 1.79, "Hartree–Fock": 1.8, "MP2": 1.79, "CCSD(T)": 1.79, "ZBL": 1.99, "Kr–C": 2.08, "Molière": 2.47}, "formulas'_errors_in_%_of_r²SCAN's_area": {"ZBL": 10.9, "Kr–C": 16.1, "Molière": 37.8}, "nuclear_stopping": {"P on Zn": {"energy_in_the_laboratory_eV": 442, "eV_Å²": {"r²SCAN": 346.0, "ZBL": 383.0}}, "Zn on P": {"energy_in_the_laboratory_eV": 933, "eV_Å²": {"r²SCAN": 730.0, "ZBL": 809.0}}}}, {"energy_eV": 1000, "area_Å²": {"r²SCAN": 0.931, "LDA": 0.927, "PBE0": 0.931, "ωB97M-V": 0.932, "Hartree–Fock": 0.933, "MP2": 0.932, "CCSD(T)": 0.932, "ZBL": 0.954, "Kr–C": 1.0, "Molière": 1.16}, "formulas'_errors_in_%_of_r²SCAN's_area": {"ZBL": 2.4, "Kr–C": 7.4, "Molière": 24.3}, "nuclear_stopping": {"P on Zn": {"energy_in_the_laboratory_eV": 1474, "eV_Å²": {"r²SCAN": 599.0, "ZBL": 613.0}}, "Zn on P": {"energy_in_the_laboratory_eV": 3111, "eV_Å²": {"r²SCAN": 1260.0, "ZBL": 1290.0}}}}, {"energy_eV": 3000, "area_Å²": {"r²SCAN": 0.435, "LDA": 0.434, "PBE0": 0.435, "ωB97M-V": 0.435, "Hartree–Fock": 0.436, "MP2": 0.436, "CCSD(T)": 0.435, "ZBL": 0.438, "Kr–C": 0.458, "Molière": 0.492}, "formulas'_errors_in_%_of_r²SCAN's_area": {"ZBL": 0.7, "Kr–C": 5.2, "Molière": 13.0}, "nuclear_stopping": {"P on Zn": {"energy_in_the_laboratory_eV": 4421, "eV_Å²": {"r²SCAN": 839.0, "ZBL": 846.0}}, "Zn on P": {"energy_in_the_laboratory_eV": 9332, "eV_Å²": {"r²SCAN": 1770.0, "ZBL": 1780.0}}}}]}, "electronic_states": {"about": "In r²SCAN. The screening is the energy as a share of the bare nuclei's repulsion. The spin is the excess of electrons with one spin over those with the other, or 2S. Where S² is well over S(S + 1), the determinant mixes several spin states, and its spin needn't be the true ground state's. Other methods' spins are given where their lowest configuration's differs. A dipole is positive if the second atom's end is. The next configuration's energy is over the lowest's, and is given only where one that was run lies within 1 eV. It has to differ in its numbers of σ, π, δ or φ electrons, or of doubly filled orbitals.", "values": [{"distance_Å": 0.2, "screening": 0.264, "electrons": "21 σ, 20 π, 4 δ", "spin": 1, "S²": 0.75, "highest_filled_level_eV": -4.06, "dipole_D": 0.23, "starts_tried": 8}, {"distance_Å": 0.25, "screening": 0.207, "electrons": "21 σ, 20 π, 4 δ", "spin": 1, "S²": 0.75, "highest_filled_level_eV": -3.74, "dipole_D": -0.01, "starts_tried": 9}, {"distance_Å": 0.3, "screening": 0.162, "electrons": "20 σ, 21 π, 4 δ", "spin": 1, "S²": 0.94, "highest_filled_level_eV": -3.26, "dipole_D": -3.3, "next_configuration_eV": 0.85, "starts_tried": 15}, {"distance_Å": 0.35, "screening": 0.127, "electrons": "20 σ, 21 π, 4 δ", "spin": 1, "S²": 0.76, "highest_filled_level_eV": -2.15, "dipole_D": -2.21, "starts_tried": 8}, {"distance_Å": 0.4, "screening": 0.101, "electrons": "20 σ, 21 π, 4 δ", "spin": 1, "S²": 0.75, "highest_filled_level_eV": -1.94, "dipole_D": -2.18, "next_configuration_eV": 0.59, "starts_tried": 9}, {"distance_Å": 0.45, "screening": 0.0818, "electrons": "21 σ, 20 π, 4 δ", "spin": 1, "S²": 0.75, "highest_filled_level_eV": -2.17, "dipole_D": -0.71, "next_configuration_eV": 0.2, "starts_tried": 8}, {"distance_Å": 0.5, "screening": 0.0676, "electrons": "21 σ, 20 π, 4 δ", "spin": 1, "S²": 0.76, "highest_filled_level_eV": -2.87, "dipole_D": -0.09, "starts_tried": 6}, {"distance_Å": 0.6, "screening": 0.0467, "electrons": "21 σ, 20 π, 4 δ", "spin": 1, "S²": 0.75, "highest_filled_level_eV": -7.17, "dipole_D": 3.08, "starts_tried": 6}, {"distance_Å": 0.7, "screening": 0.0306, "electrons": "21 σ, 20 π, 4 δ", "spin": 1, "S²": 0.76, "highest_filled_level_eV": -7.45, "dipole_D": 1.3, "starts_tried": 6}, {"distance_Å": 0.8, "screening": 0.0202, "electrons": "21 σ, 20 π, 4 δ", "spin": 1, "S²": 0.76, "highest_filled_level_eV": -7.22, "dipole_D": 0.98, "starts_tried": 6}, {"distance_Å": 0.9, "screening": 0.0138, "electrons": "21 σ, 20 π, 4 δ", "spin": 1, "S²": 0.76, "highest_filled_level_eV": -6.78, "dipole_D": 0.98, "next_configuration_eV": 0.66, "starts_tried": 6}, {"distance_Å": 1.0, "screening": 0.0097, "electrons": "21 σ, 20 π, 4 δ", "spin": 1, "S²": 0.76, "highest_filled_level_eV": -6.45, "dipole_D": 1.11, "next_configuration_eV": 0.14, "starts_tried": 6}, {"distance_Å": 1.1, "screening": 0.00694, "electrons": "22 σ, 19 π, 4 δ", "spin": 1, "S²": 0.76, "highest_filled_level_eV": -6.45, "dipole_D": 0.71, "next_configuration_eV": 0.3, "starts_tried": 7}, {"distance_Å": 1.2, "screening": 0.00497, "electrons": "22 σ, 19 π, 4 δ", "spin": 1, "S²": 0.76, "highest_filled_level_eV": -6.18, "dipole_D": 1.1, "next_configuration_eV": 0.69, "starts_tried": 6}, {"distance_Å": 1.3, "screening": 0.00351, "electrons": "22 σ, 19 π, 4 δ", "spin": 1, "S²": 0.76, "highest_filled_level_eV": -5.94, "dipole_D": 1.49, "starts_tried": 9}, {"distance_Å": 1.4, "screening": 0.00241, "electrons": "22 σ, 19 π, 4 δ", "spin": 1, "S²": 0.76, "highest_filled_level_eV": -5.72, "dipole_D": 1.88, "starts_tried": 10}, {"distance_Å": 1.5, "screening": 0.00159, "electrons": "22 σ, 19 π, 4 δ", "spin": 1, "S²": 0.76, "highest_filled_level_eV": -5.53, "dipole_D": 2.24, "starts_tried": 11}, {"distance_Å": 1.6, "screening": 0.000989, "electrons": "22 σ, 19 π, 4 δ", "spin": 1, "S²": 0.76, "highest_filled_level_eV": -5.35, "dipole_D": 2.56, "starts_tried": 11}, {"distance_Å": 1.8, "screening": 0.000273, "electrons": "22 σ, 19 π, 4 δ", "spin": 1, "S²": 0.76, "highest_filled_level_eV": -5.05, "dipole_D": 3.06, "spin_in_other_methods": {"Hartree–Fock": 3}, "next_configuration_eV": 0.63, "starts_tried": 12}, {"distance_Å": 2.0, "screening": -1.48e-05, "electrons": "22 σ, 19 π, 4 δ", "spin": 1, "S²": 0.76, "highest_filled_level_eV": -4.8, "dipole_D": 3.41, "spin_in_other_methods": {"Hartree–Fock": 3}, "next_configuration_eV": 0.12, "starts_tried": 13}, {"distance_Å": 2.2, "screening": -0.000158, "electrons": "23 σ, 18 π, 4 δ", "spin": 3, "S²": 3.76, "highest_filled_level_eV": -4.8, "dipole_D": 0.44, "spin_in_other_methods": {"LDA": 1}, "next_configuration_eV": 0.29, "starts_tried": 14}]}, "convergence_with_the_basis": [{"distance_Å": 0.3, "r²SCAN_eV": {"double_zeta": 3541.3, "triple_zeta": 3496.6, "quadruple_zeta": 3493.8}, "triple_over_quadruple_in_%": 0.1}, {"distance_Å": 0.7, "r²SCAN_eV": {"double_zeta": 286.0, "triple_zeta": 283.4, "quadruple_zeta": 283.2}, "triple_over_quadruple_in_%": 0.1}, {"distance_Å": 1.2, "r²SCAN_eV": {"double_zeta": 27.39, "triple_zeta": 26.83, "quadruple_zeta": 26.77}, "triple_over_quadruple_in_%": 0.2}, {"distance_Å": 1.6, "r²SCAN_eV": {"double_zeta": 4.238, "triple_zeta": 4.003, "quadruple_zeta": 3.979}, "triple_over_quadruple_in_%": 0.6}], "against_VASP": {"about": "How close VASP's PAW files can come. These are other runs than those above: r²SCAN without spin and with Fermi smearing of 0.3 eV, for the pair and its atoms, so that both codes treat spin and occupations alike. The values are free energies. VASP had its PBE-made files, a cubic box of 11 Å and the stated cutoff. Its error is against PySCF with all electrons, and includes those of its frozen cores, its overlapping spheres, its cutoff and its box, and that of PySCF's basis. The box's reached 3.5% in tests with Cs, at 3 eV. VASP's error is given as a percentage only where the all-electron repulsion is over 3 eV. A null is a run that didn't converge or finish, as VASP's may not where its spheres overlap far.", "values": [{"distance_Å": 0.8, "all_electrons_eV": 162.5, "VASP_eV": {"P and Zn at 400 eV": 110.6, "P_h and Zn_sv_GW at 900 eV": 98.08}, "error_in_%": {"P and Zn at 400 eV": -31.9, "P_h and Zn_sv_GW at 900 eV": -39.6}}, {"distance_Å": 0.9, "all_electrons_eV": 97.84, "VASP_eV": {"P and Zn at 400 eV": 74.39, "P_h and Zn_sv_GW at 900 eV": 68.75}, "error_in_%": {"P and Zn at 400 eV": -24.0, "P_h and Zn_sv_GW at 900 eV": -29.7}}, {"distance_Å": 1.0, "all_electrons_eV": 61.3, "VASP_eV": {"P and Zn at 400 eV": 52.02, "P_h and Zn_sv_GW at 900 eV": 50.2}, "error_in_%": {"P and Zn at 400 eV": -15.1, "P_h and Zn_sv_GW at 900 eV": -18.1}}, {"distance_Å": 1.1, "all_electrons_eV": 39.34, "VASP_eV": {"P and Zn at 400 eV": 36.78, "P_h and Zn_sv_GW at 900 eV": 36.05}, "error_in_%": {"P and Zn at 400 eV": -6.5, "P_h and Zn_sv_GW at 900 eV": -8.4}}, {"distance_Å": 1.2, "all_electrons_eV": 25.31, "VASP_eV": {"P and Zn at 400 eV": 25.38, "P_h and Zn_sv_GW at 900 eV": 24.69}, "error_in_%": {"P and Zn at 400 eV": 0.3, "P_h and Zn_sv_GW at 900 eV": -2.5}}, {"distance_Å": 1.3, "all_electrons_eV": 15.98, "VASP_eV": {"P and Zn at 400 eV": 16.67, "P_h and Zn_sv_GW at 900 eV": 15.95}, "error_in_%": {"P and Zn at 400 eV": 4.3, "P_h and Zn_sv_GW at 900 eV": -0.2}}, {"distance_Å": 1.4, "all_electrons_eV": 9.667, "VASP_eV": {"P and Zn at 400 eV": 10.23, "P_h and Zn_sv_GW at 900 eV": 9.659}, "error_in_%": {"P and Zn at 400 eV": 5.8, "P_h and Zn_sv_GW at 900 eV": -0.1}}, {"distance_Å": 1.5, "all_electrons_eV": 5.397, "VASP_eV": {"P and Zn at 400 eV": 5.702, "P_h and Zn_sv_GW at 900 eV": 5.366}, "error_in_%": {"P and Zn at 400 eV": 5.7, "P_h and Zn_sv_GW at 900 eV": -0.6}}, {"distance_Å": 1.6, "all_electrons_eV": 2.552, "VASP_eV": {"P and Zn at 400 eV": 2.672, "P_h and Zn_sv_GW at 900 eV": 2.521}}, {"distance_Å": 1.8, "all_electrons_eV": -0.45, "VASP_eV": {"P and Zn at 400 eV": -0.446, "P_h and Zn_sv_GW at 900 eV": -0.469}}, {"distance_Å": 2.0, "all_electrons_eV": -1.493, "VASP_eV": {"P and Zn at 400 eV": -1.497, "P_h and Zn_sv_GW at 900 eV": -1.505}}]}, "run_times": ["a free atom's levels in PySCF, in r²SCAN and then Hartree–Fock, to choose its frozen core, 2 runs (1 atoms): 3 s each on 16 vCPUs (AMD EPYC).", "all-electron runs of a free atom in PySCF: a search of its configurations in r²SCAN, and then LDA, PBE0, ωB97M-V, Hartree–Fock, MP2 and CCSD(T), 2 runs (1 atoms): 10 to 18 s each on 16 vCPUs (AMD EPYC).", "all-electron runs of the pair at each distance in PySCF: a search of its configurations in r²SCAN, and then LDA, PBE0, ωB97M-V, Hartree–Fock, MP2 and CCSD(T) (2 atoms): 2,074 s on 32 vCPUs (AMD EPYC).", "a search of the pair's configurations, in all-electron Hartree–Fock in PySCF (2 atoms): 179 s on 16 vCPUs (AMD EPYC).", "all-electron r²SCAN single points without spin in PySCF, of the pair and its atoms (2 atoms): 85 s on 16 vCPUs (AMD EPYC)."]}